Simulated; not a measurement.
{"formula": "Cs2NaCuF6", "space_group": "Fm-3m", "property": "band gap and magnetic moments under pressure", "method": {"name": "r²SCAN, from cells of slightly less and more volume with the shape and atoms relaxed, at 0 K", "program": "dft", "known_error": "In our tests of r²SCAN on nine mostly stiff crystals without moments, the gap's dE/d ln V was on average 1.0 eV from the measured one and its dE/dP 7 meV per GPa, though a soft crystal's error per GPa can be many times that, and those tests say nothing of a magnet's slopes."}, "notes": ["The remaining notes are on the crystal's structure and ground state.", "r²SCAN can choose the wrong magnetic order, or give one to a crystal that really has none."], "caution": "Some of these results are doubtful; see the notes after them.", "values": {"gap_slope_with_pressure_meV_per_GPa": 3.1, "gap_slope_with_log_volume_eV": -0.13, "least_direct_gap_slope_with_log_volume_eV": -0.17, "log_moment_slope_with_log_volume": 0.02, "hydrostatic_bulk_modulus_GPa": 43.2}, "structure": {"cell": {"a": 8.654}, "sites": [["Cs", "8c", 0.25, 0.25, 0.25], ["Na", "4a", 0, 0, 0], ["Cu", "4b", 0.5, 0.5, 0.5], ["F", "24e", 0.2786, 0, 0]], "relaxed_in": "r²SCAN", "starting_structure": "a calculated one from the Alexandria database"}, "ground_state": {"method": "r²SCAN", "program": "dft", "energy_above_hull_meV_per_atom": 0, "band_gap_eV": 2.1, "magnetic_order": "antiferromagnetic"}, "notes_on_the_results": {"notes": ["With 2% less and more volume (steps of 0.02 in ln V), and the shape and atoms relaxed, in the same magnetic order, the pressure changes by +0.92 and −0.81 GPa, which is a bulk modulus of 43.2 GPa.", "The r²SCAN gap changes by +3 meV when squeezed and by −2 meV when stretched, so dE/d ln V is −0.13 eV and dE/dP is 3.1 meV per GPa.", "The least direct gap changes by +4 meV when squeezed and by −2 meV when stretched, so its dE/d ln V is −0.17 eV and its dE/dP is 3.8 meV per GPa.", "The integral of the spin density's size, which is 0.22 μB per atom, changes by −0.05% when squeezed and by +0.04% when stretched, so d ln m/d ln V is 0.02.", "A slope of under 1 eV in the volume is within the method's error, so even its sign is unsure.", "The remaining notes are on the crystal's structure and ground state.", "Without a U, the gap in r²SCAN of a compound with moments on an open d shell can be several times too narrow."]}, "run_times": {"this_property": ["r²SCAN relaxation in a fixed cell, 5 runs (20 atoms, 108 k-points, spin-polarised): from 15 s (3 steps) to 27 s (1 step) on 16 vCPUs (Intel Xeon), summing to 1.7 min.", "r²SCAN single point with band energies, 3 runs (20 atoms, 108 k-points, bands at 17 k-points, spin-polarised): 11 to 19 s each on 16 vCPUs (Intel Xeon), summing to 44 s.", "Together these used 39 vCPU-minutes."]}}